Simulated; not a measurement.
{"formula": "Sr2NiIrGa4", "space_group": "Amm2", "property": "optical response and colour of a metal", "method": {"name": "r²SCAN", "program": "dft", "known_error": "In our tests on 21 metals, its reflectance near 633 nm missed the measured one by 4 percentage points in the median, but by 19 to 28 in copper, TiN and AuAl₂, and in an earlier test by 38 in VN."}, "notes": ["The spectrum is that of independent particles, without local fields or spin–orbit coupling. The free electrons' damping isn't calculated, but taken as 0.1 eV. The transitions between bands are smeared by 0.1 eV, and their lifetimes, which would smooth peaks and dips, are left out.", "A reflectance is a flat surface's at normal incidence, and the colour is that of its mirror reflection in daylight. They and ε are means over polarisations. The film is free-standing and has that mean ε, and the sunlight is AM1.5G. The sphere is far smaller than the wavelength, and a value for a range is a mean over photon energy. The dip is the lowest clear local minimum from 390 to 750 nm, and its place is only rough.", "The lowest plasmon is taken as the first energy at which ε₁ rises through zero with an ε₂ under 2, or under 5 if that zero is sharp. The strongest peak of energy loss can lie far higher. Over 8 eV ε₁ often grazes zero, so the plasmon can be many eV wide, and another zero could have counted. Its energy hasn't been tested against measurement."], "values": {"unscreened_plasma_energy_of_free_electrons_eV": 3.9, "least_unscreened_plasma_energy_over_polarisations_eV": 2.79, "polarisation_of_plasmon_and_onset": "along b", "lowest_plasmon_eV": 12.95, "interband_onset_eV": null, "reflectance_percent": {"450 nm": 38, "550 nm": 53, "633 nm": 61, "650 nm": 62}, "permittivity_at_633_nm": {"ε1": -7.3, "ε2": 11}, "dip_in_reflectance": {"wavelength_nm": 420, "reflectance_percent": 36}, "interband_ε2": {"0.5 eV": 63, "0.75 eV": 49, "1 eV": 32, "1.25 eV": 26, "1.5 eV": 21, "2 eV": 11, "3 eV": 8.1, "5 eV": 6.1}, "plasmonic_quality_−ε1/ε2_at_633_nm": 0.66, "colour_CIELAB": {"L*": 78, "a*": 2, "b*": 17, "C*": 17}, "sunlight_absorbed_by_an_opaque_piece_percent": 41, "daylight_through_a_10_nm_film_percent": 42, "width_of_hyperbolic_range_eV": 0.0, "absorption_of_a_small_sphere_in_water_um2_per_um3": {"400 to 700 nm": 26, "700 to 1350 nm": 5.5}, "mean_interband_ε2_from_800_to_2500_nm": 37}, "structure": {"cell": {"a": 7.201, "b": 4.097, "c": 11.262}, "sites": [["Sr", "2a", 0, 0, 0], ["Sr", "2b", 0.5, 0, 0.1023], ["Ni", "2a", 0, 0, 0.2677], ["Ir", "2b", 0.5, 0, 0.831], ["Ga", "4c", 0.1825, 0, 0.7249], ["Ga", "4c", 0.2989, 0, 0.3707]], "relaxed_in": "r²SCAN", "starting_structure": "a calculated one from the Open Quantum Materials Database"}, "ground_state": {"method": "r²SCAN", "program": "dft", "energy_above_hull_meV_per_atom": 31, "magnetic_order": "none"}, "notes_on_the_results": {"notes": ["The free electrons' plasma energy is 3.90 eV (3.8 along a, 4.8 along b and 2.8 along c). The plasmon is given for light polarised along b, where the crystal conducts best. That polarisation's ε₁ first rises through zero at 3.24 eV, but with an ε₂ of 8.1 that is too damped to count as a plasmon. The lowest zero that is sharp, or has little loss, is the plasmon at 12.95 eV.", "Up to 8 eV, the mean ε₂ of the transitions between bands has local peaks of 9.9 at 3.5 eV and 5.9 at 6.4 eV. For light polarised along b, the ε₂ of the transitions between bands is already over 1 at 0.3 eV, the lowest energy that is looked at, so no onset is given. A clear window, in which it stays under 1 just above the plasmon, is looked for only where the plasmon lies under 5 eV.", "At 633 nm, by axis, ε is −7.9 + 10i along a, −12 + 11i along b and −1.7 + 13i along c. Depending on the polarisation, it reflects 63% along a, 72% along b and 49% along c, a contrast of 23 points.", "Between 0.5 and 5 eV, a small sphere of it in water absorbs with its most prominent peak at 2.52 eV, where its cross-section for each volume is 34 μm² per μm³ and ε is −3.5 + 7.1i for the polarisation that absorbs most. By 5 eV that cross-section has risen further, to 76. The sphere's plasmon needs ε₁ near −3.5 and a small ε₂.", "From 3.35 eV to 5.80 eV, ε₁ is negative for one polarisation and positive for another, and that is the widest of several such stretches. But to count as hyperbolic it has to be larger in size than ε₂ in both, and no such range is 0.05 eV wide. Within that stretch it comes nearest at 4.52 eV, where ε is −3.8 + 7.2i along a, −0.53 + 6.4i along b and 2.8 + 5.4i along c."]}, "run_times": {"this_property": ["r²SCAN single point with independent-particle optics (8 atoms, 384 k-points, 123 bands, k·p interpolation between the k-points): 2.4 min on 4 vCPUs (AMD EPYC)."]}}